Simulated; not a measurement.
{"formula": "MgAl2O4", "space_group": "Fd-3m", "property": "the elastic constants, and the bulk, shear and Young's moduli, in a hybrid", "method": {"name": "small strains in a hybrid, starting from the crystal as relaxed in HSEsol", "program": "dft", "run_in": "HSEsol", "as_run": ["The DFT code strained the relaxed crystal in HSEsol. Its stresses are corrected for a coarse k-mesh by runs of r²SCAN."], "in_general": "The crystal is strained slightly along each independent direction, in the hybrid that relaxed it and its own magnetic order. Each cell's atoms are relaxed on a coarse k-mesh, and r²SCAN's change of stress on a fine one corrects for that, except in a magnetic or correlated insulator, or where a strain nearly closes r²SCAN's gap. The moduli are Hill's means at 0 K. The DFT code relaxes the crystal and each strained cell's atoms, and gives the stresses. Our own scripts combine them and fit the constants."}, "notes": ["The DFT code strained the relaxed crystal in HSEsol. Its stresses are corrected for a coarse k-mesh by runs of r²SCAN."], "values": {"bulk_modulus_in_GPa": 208, "shear_modulus_in_GPa": 108, "Young's_modulus_in_GPa": 275}, "structure": {"origin_choice": 2, "cell": {"a": 8.034}, "sites": [["Mg", "8a", 0.125, 0.125, 0.125], ["Al", "16d", 0.5, 0.5, 0.5], ["O", "32e", 0.2636, 0.2636, 0.2636]], "relaxed_in": "HSEsol", "starting_structure": "a measured one from the Crystallography Open Database"}, "notes_on_the_results": {"notes": ["Elastic constants in GPa (atoms relaxed under strains of about 1%): C₁₁ = 291, C₁₂ = 167, C₄₄ = 156.", "A polycrystal, by Hill's mean: bulk modulus 208 GPa, shear modulus 108 GPa, Young's modulus 275 GPa, Poisson's ratio 0.28.", "Held at the hybrid's lattice and not its own, and with its atoms relaxed, r²SCAN gives a bulk modulus of 216 GPa and a shear modulus of 108 GPa."]}, "run_times": {"this_calculation": ["r²SCAN relaxation in a fixed cell for the elastic constants, 3 runs (14 atoms, 5×5×5 k-mesh): from 6 s (3 steps) to 18 s (5 steps) on 4 vCPUs (AMD EPYC), summing to 41 s.", "HSEsol relaxation in a fixed cell for the elastic constants, 2 runs (14 atoms, 3×3×3 k-mesh, 3 steps): 22 to 27 s each on 16 vCPUs.", "r²SCAN single point for the elastic constants, 4 runs (14 atoms): from 2 s (3×3×3 k-mesh) to 3 s (5×5×5 k-mesh) on 4 vCPUs (AMD EPYC), summing to 10 s.", "Together these used 16 vCPU-minutes."]}}